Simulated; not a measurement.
{"formula": "La2GeSe", "space_group": "Pmmn", "property": "electric field gradients and quadrupole couplings", "method": {"name": "r²SCAN+rVV10", "program": "dft", "known_error": "In our tests on 74 crystals, 83 quadrupole couplings of various elements lay typically 10% from the measured ones, and within 25% four times in five, though small ones can be far off."}, "notes": ["The gradients are for atoms at rest. Vzz is the tensor's principal value of largest size. A coupling is the size of eQVzz/h, for the isotope's tabulated quadrupole moment Q (Stone, IAEA, INDC(NDS)-0833, 2021). A site's number counts its element's sites in the structure's order."], "caution": "Some of these results are doubtful; see the notes after them.", "values": {"sites": {"La1": {"Vzz_1e21_V_per_m2": -5.16, "asymmetry": 0.06, "Vzz_axis": "along b (towards a neighbouring Ge)", "isotope": "139La", "quadrupole_coupling_size_MHz": 25.7, "highest_NQR_line_MHz": 5.51}, "La2": {"Vzz_1e21_V_per_m2": 4.99, "asymmetry": 0.25, "Vzz_axis": "along b (towards a neighbouring Se)", "isotope": "139La", "quadrupole_coupling_size_MHz": 24.9, "highest_NQR_line_MHz": 5.29}, "Ge": {"Vzz_1e21_V_per_m2": 2.67, "asymmetry": 0.05, "isotope": "73Ge", "quadrupole_coupling_size_MHz": 12.6, "highest_NQR_line_MHz": 2.11}, "Se": {"Vzz_1e21_V_per_m2": 1.61, "asymmetry": 0.38}}}, "structure": {"origin_choice": 2, "cell": {"a": 4.384, "b": 6.159, "c": 8.783}, "sites": [["La", "2a", 0.25, 0.25, 0.1189], ["La", "2a", 0.25, 0.25, 0.6325], ["Ge", "2b", 0.25, 0.75, 0.1318], ["Se", "2b", 0.25, 0.75, 0.6219]], "relaxed_in": "r²SCAN+rVV10", "starting_structure": "a calculated one from the Alexandria database"}, "ground_state": {"method": "r²SCAN+rVV10", "program": "dft", "energy_above_hull_meV_per_atom": 11, "magnetic_order": "none"}, "notes_on_the_results": {"notes": ["At Ge and Se, a coarser mesh of k-points may change the gradient by up to a quarter, or by 0.04 × 10²¹ V/m² where it is small.", "The remaining notes are on the crystal's structure and ground state.", "Another structure of this formula, one from Alexandria in space group C2/c, lies 10 meV per atom below the crystal.", "The ground state's bands, in r²SCAN+rVV10, touch or overlap only slightly, and that functional can close a real gap."]}, "run_times": {"this_property": ["r²SCAN+rVV10 single point with electric field gradients, 2 runs (8 atoms): 15 s (800 k-points) and 21 s (1,680 k-points) on 16 vCPUs (AMD EPYC)."]}}